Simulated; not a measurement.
{"reaction": "WBr5 → WBr4 + Br", "what": "Loss of Br from tungsten pentabromide as a radical, in the gas", "about": "Each species is calculated as one uncharged molecule in vacuum, in its lowest form found, whatever its form in a real solid, liquid or vapour. Molecules are chosen to fill series, and some have never been made.", "series": ["Loss of Br from MBr5 as a radical, in the gas", "Loss of X from WX5 as a radical, in the gas", "Loss of Br from WBrₙ as a radical, in the gas"], "method": {"program": "The DFT code, in Gaussian basis sets, with all electrons and scalar relativity (X2C).", "structures": "Shapes, conformers and spins were searched with the learned potential OrbMol-v2. The lowest few of each spin were then relaxed in PBE0-D3(BJ), which also gave the harmonic vibrations. That used x2c-TZVPPall on C and H, and the energies' basis on other atoms.", "energies": "Single points on those structures, each with a search for lower electronic states, in x2c-TZVPPall (quadruple zeta from K on) with added diffuse functions, and with no counterpoise correction. Open shells are unrestricted, and so is a singlet where that lowers it. Each species has the spin that is lowest in ωB97M-V, which is the main method. ωB97M(2) is a double hybrid. Its second-order term can fail badly for a partly filled d shell, above all in the first row.", "CCSD(T)": "On restricted Hartree–Fock orbitals, in x2c-TZVPPall, plus MP2's change on going to x2c-QZVPPall with added diffuse functions. Hf to Hg instead have cc-pwCVTZ-PP and cc-pwCVQZ-PP, with core potentials. The valence is correlated, with any shells just under it, and the rest is frozen. It isn't extrapolated to a complete basis.", "thermal_terms": "An ideal gas at 1 bar, of rigid rotors with PBE0-D3(BJ)'s unscaled harmonic vibrations. The entropy of modes under about 100 cm⁻¹ is damped by Grimme's formula. Only one conformer counts, so entropies and free energies of floppy molecules are rough. All the methods share these terms, and the spin–orbit shift.", "charges_and_bond_orders": "Intrinsic charges and spin populations come from the DFT code's own form of intrinsic atomic orbitals, and bond orders are Wiberg–Mayer indices in similar orbitals.", "spin_orbit_coupling": "Its shift is that of self-consistent two-component PBE0, in a triple-zeta basis with spin–orbit core potentials on heavy atoms. A light degenerate radical has its first-order lowering instead, and a free F, Cl or Br atom has its hydride's shift plus that lowering (an atom's from the DFT code's built-in PBE atom)."}, "check_against_measurements": "On 30 measured transition metals' bond enthalpies (nearly all to F, Cl or methyl, and none of them to Zr or Hf), ωB97M-V is off by a mean of 18 kJ/mol (4.8%), and passes the marks that were set beforehand. Its changes between like molecules are 23% off, and 47 of the 49 clear ones have the right sign. The other methods' mean errors are PBE0-D3(BJ) 3.7%, r²SCAN-D4 6.2%, ωB97M(2) 5.3%, CCSD(T) 3.8% on 25. CCSD(T)'s leaves out 1 case with a free Cu atom or opposed spins, withheld by a rule made after this check showed that such values can be far off.", "check_of_the_search": "Of 139 random reactions that were searched again, with 2.5 times the effort and other random starts, 0 of 263 species and 2 of 32 saddles came out over 4 kJ/mol lower. The largest fall in a barrier was 41 kJ/mol (13%). The reaction enthalpies moved by a mean of 0.1 kJ/mol (0.04%). That leaves out 1 whose repeat hadn't ended.", "doubts": ["Some of these results are doubtful; see the notes after them."], "products_less_reactants": {"enthalpy_at_298_K_kJ_per_mol": {"ωB97M-V": 171.1, "PBE0-D3(BJ)": 197.9, "r²SCAN-D4": 207.2, "ωB97M(2)": 203.5, "CCSD(T)": 193.2}, "agreement": "The 5 values agree on its sign. They span 36 kJ/mol, or 21% of ωB97M-V's.", "its_parts_kJ_per_mol": {"ωB97M-V electronic energy": 180.1, "spin–orbit shift": -7.5, "PBE0-D3(BJ) zero-point energy": -2.8, "heating to 298 K": 1.3}, "PBE0-D3(BJ)_entropy_at_298_K_J_per_mol_K": 134, "ωB97M-V_Gibbs_energy_at_1_bar_kJ_per_mol": {"298 K": 131, "500 K": 105, "700 K": 79}, "D3(BJ)_dispersion's_part_of_PBE0's_value_kJ_per_mol": 13.3}, "the_broken_bond_in_PBE0-D3(BJ)": {"ligand": "Br", "distances_Å": {"W–Br": 2.453}, "bond_order": 0.91, "relaxed_force_constant_N_per_m": 180, "ligand's_intrinsic_charge_e": -0.28, "ligand's_Bader_charge_e": -0.43, "electronic_energy_to_part_the_unrelaxed_fragments_kJ_per_mol": 271, "their_relaxation_afterwards_kJ_per_mol": {"the rest": -64, "the ligand": 0}}, "ceilings_on_the_rate": {"method": "A rough ceiling, as no path was searched: the equilibrium constant, times the rate at which the two products would rejoin if every collision of hard spheres 5 Å across did so, and at most kT/h. A barrier to rejoining, a change of spin or the need to line up makes the real rate lower, perhaps by powers of ten. It's the forward rate alone, in the high-pressure limit, so a small molecule at a reactor's pressure can be far slower, and a surface far faster. The rates aren't checked against measurements, and an error of 10 kJ/mol changes one 8-fold at 300 °C. The methods share their entropies, whose error can be tenfold too, and isn't in the spread.", "200 °C": {"log10_of_the_rate_per_s": {"ωB97M-V": -2.3, "PBE0-D3(BJ)": -5.2, "r²SCAN-D4": -6.3, "ωB97M(2)": -5.8, "CCSD(T)": -4.7}, "spread_across_methods_in_powers_of_ten": 4.0, "in_ωB97M-V": {"set_by": "the products' parting", "ΔH_kJ_per_mol": 170, "log10_of_the_prefactor_of_exp(−ΔH/RT)_per_s": 16.5}}, "300 °C": {"log10_of_the_rate_per_s": {"ωB97M-V": 1.0, "PBE0-D3(BJ)": -1.5, "r²SCAN-D4": -2.3, "ωB97M(2)": -2.0, "CCSD(T)": -1.1}, "spread_across_methods_in_powers_of_ten": 3.3, "in_ωB97M-V": {"set_by": "the products' parting", "ΔH_kJ_per_mol": 170, "log10_of_the_prefactor_of_exp(−ΔH/RT)_per_s": 16.5}}, "400 °C": {"log10_of_the_rate_per_s": {"ωB97M-V": 3.2, "PBE0-D3(BJ)": 1.1, "r²SCAN-D4": 0.4, "ωB97M(2)": 0.7, "CCSD(T)": 1.5}, "spread_across_methods_in_powers_of_ten": 2.8, "in_ωB97M-V": {"set_by": "the products' parting", "ΔH_kJ_per_mol": 169, "log10_of_the_prefactor_of_exp(−ΔH/RT)_per_s": 16.4}}}, "species": [{"species": "WBr5", "name": "tungsten pentabromide", "formula": "Br5W", "spin": "doublet", "⟨S²⟩_in_ωB97M-V": 0.757, "starts_relaxed": {"by the learned potential": 16, "by DFT, until clearly higher": 6}, "in_PBE0-D3(BJ)": {"bonds_to_the_centre": [{"ligand": "Br", "count": 1, "distances_Å": {"W–Br": 2.366}, "bond_order": 1.11, "relaxed_force_constant_N_per_m": 199, "ligand's_intrinsic_charge_e": -0.13}, {"ligand": "Br", "count": 2, "distances_Å": {"W–Br": 2.452}, "bond_order": 0.91, "relaxed_force_constant_N_per_m": 181, "ligand's_intrinsic_charge_e": -0.28}, {"ligand": "Br", "count": 2, "distances_Å": {"W–Br": 2.388}, "bond_order": 1.06, "relaxed_force_constant_N_per_m": 209, "ligand's_intrinsic_charge_e": -0.17}], "angles_degrees": {"Br–W–Br": [89, 92, 118, 121, 175]}, "centre's_charge_e": {"intrinsic": 1.03, "Bader": 1.96}, "centre's_intrinsic_spin_population": 0.89, "dipole_moment_D": 0.82, "highest_filled_level_eV": -6.82, "orbital_gap_eV": 2.2, "zero_point_energy_kJ_per_mol": 11.2, "entropy_at_298_K_J_per_mol_K": 453, "strongest_harmonic_infrared_bands_[cm⁻¹,km/mol]": [[116, 2], [254, 92], [276, 72], [290, 49]], "atoms_Å": "W 0.000 0.000 0.000; Br -1.453 -1.838 0.332; Br -1.418 1.487 1.338; Br 1.536 -1.338 -1.366; Br -0.294 1.471 -1.858; Br 1.795 0.425 1.517"}}, {"species": "WBr4", "name": "tungsten tetrabromide", "formula": "Br4W", "spin": "triplet", "⟨S²⟩_in_ωB97M-V": 2.011, "spins_tried": ["singlet", "triplet"], "electronic_energies_of_other_low_spins_over_this_one_kJ_per_mol": {"broken-symmetry singlet (a mixture of spins, with ⟨S²⟩ = 1.00 in ωB97M-V)": {"ωB97M-V": 29.6, "PBE0-D3(BJ)": 31.2, "r²SCAN-D4": 35.3, "ωB97M(2)": 28.0}}, "starts_relaxed": {"by the learned potential": 22, "by DFT, until clearly higher": 10}, "in_PBE0-D3(BJ)": {"bonds_to_the_centre": [{"ligand": "Br", "count": 4, "distances_Å": {"W–Br": 2.379}, "bond_order": 1.06, "relaxed_force_constant_N_per_m": 251, "ligand's_intrinsic_charge_e": -0.24}], "angles_degrees": {"Br–W–Br": [109, 110]}, "centre's_charge_e": {"intrinsic": 0.96, "Bader": 1.73}, "centre's_intrinsic_spin_population": 1.71, "dipole_moment_D": 0.0, "highest_filled_level_eV": -6.43, "orbital_gap_eV": 3.37, "zero_point_energy_kJ_per_mol": 8.4, "entropy_at_298_K_J_per_mol_K": 412, "strongest_harmonic_infrared_bands_[cm⁻¹,km/mol]": [[286, 124]], "atoms_Å": "W 0.000 0.000 0.000; Br 0.565 -2.307 0.128; Br 0.097 0.716 -2.266; Br 1.535 1.269 1.300; Br -2.201 0.324 0.841"}}, {"species": "Br", "name": "bromine atom", "formula": "Br", "smiles": "[Br]", "spin": "doublet", "⟨S²⟩_in_ωB97M-V": 0.752}], "notes_on_the_results": {"doubts": ["WBr5 has a degenerate ground state, whose spin–orbit lowering (about 14 kJ/mol to first order) is treated only roughly, and may be missed in part or wholly. Every method shares that error."]}, "run_times": ["search over shapes, conformers and spins, with the learned potential OrbMol-v2, 2 runs (5 to 6 atoms): 17 to 19 s each on 4 vCPUs (AMD EPYC).", "PBE0-D3(BJ) relaxations and vibrations, in the DFT code, 2 runs (5 to 6 atoms): 3,363 to 3,952 s each on 8 vCPUs (AMD EPYC).", "single points in four functionals, with PBE0's charges and bond orders, in the DFT code, 3 runs (5 to 6 atoms): 151 to 310 s each on 8 vCPUs (AMD EPYC).", "PBE0-D3(BJ) relaxations and vibrations, in the DFT code (1 atoms): 7 s on 4 vCPUs (Intel Xeon).", "single points in four functionals, with PBE0's charges and bond orders, in the DFT code (1 atoms): 12 s on 4 vCPUs (Intel Xeon).", "PBE0 single points without and with spin–orbit coupling, in the DFT code (6 atoms): 130 s on 8 vCPUs (AMD EPYC).", "CCSD(T) in a triple-zeta basis, and MP2 in a quadruple-zeta one, in the DFT code (6 atoms): 120 s on one H200.", "PBE0 single points without and with spin–orbit coupling, in the DFT code, 2 runs (2 to 5 atoms): 3 to 159 s each on 4 vCPUs (AMD EPYC).", "CCSD(T) in a triple-zeta basis, and MP2 in a quadruple-zeta one, in the DFT code, in which at least one calculation stopped for want of memory (5 atoms): 298 s on 16 vCPUs (AMD EPYC).", "CCSD(T) in a triple-zeta basis, and MP2 in a quadruple-zeta one, in the DFT code (5 atoms): 560 s on 32 vCPUs (AMD EPYC).", "CCSD(T) in a triple-zeta basis, and MP2 in a quadruple-zeta one, in the DFT code (1 atoms): 4 s on 4 vCPUs (AMD EPYC).", "PBE0-D3(BJ) single points of the two unrelaxed fragments, in the DFT code (5 atoms): 54 s on 4 vCPUs (AMD EPYC)."]}